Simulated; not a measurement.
{"material": "Co(0001) on Mo₂C(111) (ζ-Fe₂N structure)", "family": "metal films on ceramics with which they would react", "design": {"metal": "Co(0001)", "substrate": "Mo2C(111)"}, "interface": "Co(0001) on Mo₂C(111) (ζ-Fe₂N structure)", "metal_structure": "hcp", "model": "A clean film on a clean face, at 0 K. It is strained to a common cell with at least six of its atoms to a layer, and never to a smaller one or a multiple of that, even where the two lattices match, so it usually meets the face at many different sites. The work of adhesion is the work to part them, or twice the metal's surface energy if that is less. The contact angle follows from it by the Young–Dupré equation.", "method": "r²SCAN+rVV10 with PAW at 450 eV, in the DFT code. The learned potential PET-MAD searched for the face's reconstruction and the film's placing, and DFT relaxed the lowest that it found, with the ceramic's lower half held and the film's outer layers rigid. There is no dipole correction. Each material's crystal and surface energy, and an insulator's band edges, were calculated once beforehand, and aren't among this design's timed runs.", "check_against_measurements": {"summary": "This method failed its check. On 45 pairs that would react, changes in the work of adhesion were 1.3 J/m² from those of liquid drops, mostly read at second hand, where 0.45 was allowed and predicting none gives 0.94. Under half of the large changes had the right sign. The drops' works were divided by 0.78, for temperature. A real drop lies on the products of its reaction, while this film lies on the unreacted crystal. The angle was not scored, and the height and any barrier are unchecked.", "properties": {}}, "warnings": ["The pair was screened for reactions by a potential with no spin, which can miss this metal's."], "caution": "Some of these results are doubtful; see the notes after them.", "work_of_adhesion_J_per_m2": 3.88, "work_to_part_J_per_m2": 3.88, "work_to_part_before_sides_relax_J_per_m2": 5.13, "work_to_part_by_PET_MAD_J_per_m2": 4.0, "given_back_as_sides_relax_J_per_m2": {"film": 0.94, "ceramic": 0.3}, "contact_angle_degrees": 58, "metal_surface_energy_J_per_m2": 2.55, "ceramic_surface_energy_mean_of_both_faces_J_per_m2": 3.09, "first_layer_above_highest_ceramic_atom_angstrom": 1.11, "first_layer_to_nearest_ceramic_atom": {"Co–Mo": {"least_angstrom": 2.32, "mean_angstrom": 2.6, "film_atoms": 18, "film_atoms_near_the_least": 11, "near_means_within_angstrom": 0.35}, "Co–C": {"least_angstrom": 1.85, "mean_angstrom": 2.8, "film_atoms": 18, "film_atoms_near_the_least": 5, "near_means_within_angstrom": 0.35}}, "in_the_top_angstrom_of_a_cell_of_the_bare_face": "3 Mo and 2 C", "area_angstrom2": 98.0, "film_principal_strains": [0.0511, -0.0157], "angle_as_laid_between_film_shortest_in_plane_bond_and_face_shortest_repeat_degrees": 8.8, "k_mesh": [4, 2, 1], "crystals": ["Mo₂C is indexed in Pbcn, with a = 4.718 Å, b = 6.040 Å, c = 5.197 Å, as DFT relaxed it. It started from the Materials Project's entry mp-1552, which PET-MAD relaxed first."], "structure_relaxed_by_PET_MAD": {"cell_angstrom": [[-3.171, 6.978, 0.0], [-10.868, -6.978, 0.0], [0.0, 0.0, 26.516]], "elements": ["Mo", "Mo", "Mo", "Mo", "Mo", "Mo", "C", "C", "C", "C", "Mo", "Mo", "Mo", "Mo", "C", "C", "C", "C", "Mo", "Mo", "Mo", "Mo", "Mo", "Mo", "Mo", "Mo", "Mo", "Mo", "Mo", "Mo", "C", "C", "C", "C", "Mo", "Mo", "Mo", "Mo", "C", "C", "C", "C", "Mo", "Mo", "Mo", "Mo", "Mo", "Mo", "Mo", "Mo", "Mo", "Mo", "Mo", "Mo", "C", "C", "C", "C", "Mo", "Mo", "Mo", "Mo", "C", "C", "C", "C", "Mo", "Mo", "Mo", "Mo", "Mo", "Mo", "Co", "Co", "Co", "Co", "Co", "Co", "Co", "Co", "Co", "Co", "Co", "Co", "Co", "Co", "Co", "Co", "Co", "Co", "Co", "Co", "Co", "Co", "Co", "Co", "Co", "Co", "Co", "Co", "Co", "Co", "Co", "Co", "Co", "Co", "Co", "Co", "Co", "Co", "Co", "Co", "Co", "Co", "Co", "Co", "Co", "Co", "Co", "Co", "Co", "Co", "Co", "Co", "Co", "Co", "Co", "Co", "Co", "Co", "Co", "Co", "Co", "Co", "Co", "Co", "Co", "Co", "Co", "Co", "Co", "Co", "Co", "Co"], "positions_angstrom": [[-4.272, 0.836, 5.5], [-11.291, 0.836, 5.5], [-1.466, 0.463, 6.064], [-8.486, 0.463, 6.064], [-6.262, -1.49, 6.278], [-13.281, -1.49, 6.278], [-2.832, 2.102, 6.064], [-9.851, 2.102, 6.064], [-4.445, 5.328, 6.086], [-8.293, -1.649, 6.086], [-3.3, -1.716, 6.608], [-10.319, -1.716, 6.608], [-4.332, 3.382, 6.91], [-8.18, -3.595, 6.91], [-6.412, 3.217, 6.891], [-10.26, -3.76, 6.891], [-4.776, -0.235, 7.039], [-11.796, -0.235, 7.039], [-1.436, 3.144, 7.264], [-8.456, 3.144, 7.264], [-6.292, 1.204, 7.472], [-10.14, -5.774, 7.472], [-3.293, 0.91, 8.03], [-10.313, 0.91, 8.03], [-4.332, 6.031, 8.271], [-8.18, -0.946, 8.271], [-5.282, -1.238, 8.809], [-12.301, -1.238, 8.809], [-6.242, 3.809, 9.06], [-10.09, -3.168, 9.06], [-6.734, 0.193, 9.286], [-10.583, -6.784, 9.286], [-5.149, -3.296, 9.286], [-12.168, -3.296, 9.286], [-3.379, 3.549, 9.51], [-7.227, -3.429, 9.51], [-1.166, 1.647, 9.888], [-8.154, 1.66, 9.827], [-3.246, 1.515, 10.101], [-10.245, 1.505, 9.987], [-4.815, 4.984, 10.099], [-8.645, -1.98, 10.043], [-5.324, 1.404, 10.354], [-9.154, -5.613, 10.263], [-3.091, -0.537, 10.579], [-10.088, -0.532, 10.491], [-3.386, 6.194, 11.093], [-7.2, -0.817, 11.041], [-5.034, -2.759, 11.368], [-11.986, -2.741, 11.34], [-5.238, 3.948, 11.912], [-9.082, -3.046, 11.786], [-3.04, 1.971, 12.174], [-10.106, 2.079, 11.961], [-3.583, -1.626, 12.335], [-10.562, -1.559, 12.218], [-5.131, 1.948, 12.574], [-8.989, -5.058, 12.284], [-7.267, 1.768, 12.524], [-11.014, -5.207, 12.693], [-4.988, -0.115, 12.805], [-11.966, -0.077, 12.832], [-3.146, 6.8, 13.449], [-7.068, -0.21, 13.155], [-1.607, 3.153, 13.213], [-8.749, 3.097, 13.274], [-2.099, -0.388, 13.215], [-9.147, -0.337, 13.15], [-3.001, 4.685, 13.263], [-6.966, -2.27, 13.409], [-3.992, -2.642, 14.153], [-10.774, -2.594, 14.012], [-10.494, -0.083, 15.226], [-11.852, 2.912, 15.068], [-12.907, 0.716, 15.078], [-14.544, -1.052, 15.212], [-15.676, -3.02, 15.009], [-12.011, 5.194, 15.25], [-14.08, 2.626, 15.423], [-15.526, 0.997, 15.196], [-16.905, -0.992, 15.439], [-18.925, -4.55, 15.174], [-20.876, -5.067, 14.354], [-15.468, 5.476, 15.268], [-16.406, 3.176, 15.056], [-17.778, 1.122, 14.936], [-19.36, -0.783, 15.189], [-20.714, -2.864, 15.58], [-19.824, 1.915, 14.519], [-21.515, 0.142, 15.027], [-10.297, 1.709, 16.929], [-11.468, 3.97, 17.177], [-12.743, 2.003, 17.126], [-14.331, 0.223, 17.139], [-15.723, -1.888, 17.141], [-12.438, 6.393, 17.152], [-13.926, 4.482, 16.931], [-15.453, 2.479, 17.183], [-16.887, 0.568, 17.136], [-18.355, -1.482, 17.16], [-19.495, -3.54, 17.216], [-11.855, -0.234, 17.157], [-16.501, 4.731, 17.117], [-17.915, 2.787, 16.972], [-19.346, 0.878, 16.941], [-20.858, -1.016, 17.069], [-17.167, -3.82, 16.827], [-21.791, 1.249, 17.124], [-10.452, 0.234, 19.012], [-11.509, 2.56, 19.012], [-12.968, 0.621, 19.012], [-14.427, -1.317, 19.012], [-15.886, -3.255, 19.012], [-12.566, 4.885, 19.012], [-14.025, 2.947, 19.012], [-15.484, 1.009, 19.012], [-16.943, -0.929, 19.012], [-18.402, -2.867, 19.012], [-19.861, -4.806, 19.012], [-15.082, 5.273, 19.012], [-16.541, 3.335, 19.012], [-18.0, 1.397, 19.012], [-19.459, -0.542, 19.012], [-20.918, -2.48, 19.012], [-20.516, 1.784, 19.012], [-21.975, -0.154, 19.012], [-10.318, 1.655, 21.016], [-11.375, 3.981, 21.016], [-12.834, 2.043, 21.016], [-14.293, 0.105, 21.016], [-15.752, -1.834, 21.016], [-12.432, 6.307, 21.016], [-13.891, 4.369, 21.016], [-15.35, 2.43, 21.016], [-16.809, 0.492, 21.016], [-18.268, -1.446, 21.016], [-19.727, -3.384, 21.016], [-11.777, -0.283, 21.016], [-16.407, 4.756, 21.016], [-17.866, 2.818, 21.016], [-19.325, 0.88, 21.016], [-20.784, -1.058, 21.016], [-17.211, -3.772, 21.016], [-21.841, 1.268, 21.016]]}, "structure_relaxed_by_DFT": {"cell_angstrom": [[-3.171, 6.978, 0.0], [-10.868, -6.978, 0.0], [0.0, 0.0, 26.516]], "elements": ["Mo", "Mo", "Mo", "Mo", "Mo", "Mo", "C", "C", "C", "C", "Mo", "Mo", "Mo", "Mo", "C", "C", "C", "C", "Mo", "Mo", "Mo", "Mo", "Mo", "Mo", "Mo", "Mo", "Mo", "Mo", "Mo", "Mo", "C", "C", "C", "C", "Mo", "Mo", "Mo", "Mo", "C", "C", "C", "C", "Mo", "Mo", "Mo", "Mo", "Mo", "Mo", "Mo", "Mo", "Mo", "Mo", "Mo", "Mo", "C", "C", "C", "C", "Mo", "Mo", "Mo", "Mo", "C", "C", "C", "C", "Mo", "Mo", "Mo", "Mo", "Mo", "Mo", "Co", "Co", "Co", "Co", "Co", "Co", "Co", "Co", "Co", "Co", "Co", "Co", "Co", "Co", "Co", "Co", "Co", "Co", "Co", "Co", "Co", "Co", "Co", "Co", "Co", "Co", "Co", "Co", "Co", "Co", "Co", "Co", "Co", "Co", "Co", "Co", "Co", "Co", "Co", "Co", "Co", "Co", "Co", "Co", "Co", "Co", "Co", "Co", "Co", "Co", "Co", "Co", "Co", "Co", "Co", "Co", "Co", "Co", "Co", "Co", "Co", "Co", "Co", "Co", "Co", "Co", "Co", "Co", "Co", "Co", "Co", "Co"], "positions_angstrom": [[-4.272, 0.836, 5.5], [-11.291, 0.836, 5.5], [-1.466, 0.463, 6.064], [-8.486, 0.463, 6.064], [-6.262, -1.49, 6.278], [-13.281, -1.49, 6.278], [-2.832, 2.102, 6.064], [-9.851, 2.102, 6.064], [-4.445, 5.328, 6.086], [-8.293, -1.649, 6.086], [-3.3, -1.716, 6.608], [-10.319, -1.716, 6.608], [-4.332, 3.382, 6.91], [-8.18, -3.595, 6.91], [-6.412, 3.217, 6.891], [-10.26, -3.76, 6.891], [-4.776, -0.235, 7.039], [-11.796, -0.235, 7.039], [-1.436, 3.144, 7.264], [-8.456, 3.144, 7.264], [-6.292, 1.204, 7.472], [-10.14, -5.774, 7.472], [-3.293, 0.91, 8.03], [-10.313, 0.91, 8.03], [-4.332, 6.031, 8.271], [-8.18, -0.946, 8.271], [-5.282, -1.238, 8.809], [-12.301, -1.238, 8.809], [-6.242, 3.809, 9.06], [-10.09, -3.168, 9.06], [-6.734, 0.193, 9.286], [-10.583, -6.784, 9.286], [-5.149, -3.296, 9.286], [-12.168, -3.296, 9.286], [-3.379, 3.549, 9.51], [-7.227, -3.429, 9.51], [-1.122, 1.657, 9.863], [-8.158, 1.656, 9.876], [-3.196, 1.514, 10.081], [-10.244, 1.535, 10.08], [-4.807, 5.009, 10.057], [-8.657, -1.982, 10.056], [-5.29, 1.394, 10.235], [-9.169, -5.58, 10.336], [-3.113, -0.56, 10.557], [-10.118, -0.536, 10.485], [-3.371, 6.165, 11.106], [-7.205, -0.824, 11.072], [-5.015, -2.684, 11.333], [-12.045, -2.694, 11.278], [-5.298, 3.981, 11.775], [-9.095, -3.013, 11.813], [-3.024, 1.958, 12.117], [-10.075, 2.036, 12.128], [-3.566, -1.602, 12.391], [-10.588, -1.532, 12.202], [-5.163, 1.874, 12.21], [-8.968, -5.025, 12.446], [-7.236, 1.762, 12.584], [-11.05, -5.224, 12.622], [-5.014, -0.114, 12.846], [-12.037, -0.092, 12.858], [-3.186, 6.782, 13.46], [-7.07, -0.192, 13.273], [-1.684, 3.129, 13.188], [-8.682, 3.213, 13.154], [-2.101, -0.376, 13.244], [-9.163, -0.311, 13.14], [-3.101, 4.639, 13.291], [-6.965, -2.271, 13.436], [-4.027, -2.68, 14.131], [-11.006, -2.675, 13.821], [-10.433, 0.331, 15.234], [-11.794, 2.682, 14.293], [-12.978, 0.806, 15.231], [-14.487, -0.978, 15.374], [-15.714, -2.919, 15.527], [-12.428, 5.066, 15.408], [-13.872, 2.892, 15.698], [-15.534, 1.246, 15.253], [-16.97, -0.816, 15.53], [-17.372, -4.978, 15.424], [-19.872, -4.734, 14.852], [-15.209, 5.577, 15.509], [-16.512, 3.462, 15.401], [-17.984, 1.329, 15.419], [-19.449, -0.752, 15.406], [-21.04, -2.719, 15.709], [-18.935, 2.639, 13.868], [-21.78, -0.008, 15.239], [-10.311, 2.001, 17.062], [-11.507, 4.217, 17.49], [-12.693, 2.233, 17.453], [-14.303, 0.434, 17.315], [-15.754, -1.532, 17.434], [-12.496, 6.595, 17.278], [-13.962, 4.634, 17.354], [-15.42, 2.68, 17.406], [-16.79, 0.751, 17.388], [-18.299, -1.175, 17.429], [-19.579, -3.16, 17.338], [-11.774, 0.018, 17.357], [-16.502, 4.988, 17.356], [-17.922, 2.983, 17.365], [-19.418, 1.064, 17.318], [-20.885, -0.846, 17.365], [-17.213, -3.488, 17.293], [-21.92, 1.508, 17.274], [-10.402, 0.442, 19.366], [-11.46, 2.768, 19.366], [-12.919, 0.829, 19.366], [-14.378, -1.109, 19.366], [-15.836, -3.047, 19.366], [-12.517, 5.093, 19.366], [-13.976, 3.155, 19.366], [-15.435, 1.217, 19.366], [-16.894, -0.721, 19.366], [-18.353, -2.66, 19.366], [-19.812, -4.598, 19.366], [-15.033, 5.481, 19.366], [-16.492, 3.543, 19.366], [-17.951, 1.604, 19.366], [-19.41, -0.334, 19.366], [-20.869, -2.272, 19.366], [-20.467, 1.992, 19.366], [-21.926, 0.054, 19.366], [-10.268, 1.863, 21.37], [-11.326, 4.189, 21.37], [-12.785, 2.251, 21.37], [-14.244, 0.312, 21.37], [-15.702, -1.626, 21.37], [-12.383, 6.515, 21.37], [-13.842, 4.576, 21.37], [-15.301, 2.638, 21.37], [-16.76, 0.7, 21.37], [-18.219, -1.238, 21.37], [-19.678, -3.176, 21.37], [-11.728, -0.075, 21.37], [-16.358, 4.964, 21.37], [-17.817, 3.026, 21.37], [-19.276, 1.088, 21.37], [-20.735, -0.85, 21.37], [-17.162, -3.564, 21.37], [-21.792, 1.475, 21.37]]}, "notes_on_the_results": {"warnings": ["The first layer's atoms have moved sideways against one another by 0.7 Å in rms, so that layer has turned or rearranged under the rest of the film, and the results are for that structure. In PET-MAD this placing takes 4.00 J/m² to part, against a median of 3.92 for all 16.", "The first layer has been pulled out of shape. For 2 of its 18 Co, the nearest atom of the film's other layers is 3.21 to 3.66 Å away, against 2.46 Å as it was laid. Parting the film just behind that layer wasn't calculated.", "The ceramic's top, from which the height is taken, is at its highest Mo, and 0.28 Å above the bare face's. Of the atoms in its outer 1 Å, 4 of 7 Mo have risen by 0.11 to 0.28 Å, 1 of 4 C has risen by 0.20 Å and 1 of 4 C has sunk by 0.14 Å. The rest have kept their heights within 0.1 Å.", "Relaxed from where they part, the two sides would give 4.24 J/m². The work to part is less, since a side lies lower when it's relaxed as it was first made.", "By PET-MAD's energies of known phases, these two would react, by 0.16 eV an atom. This is their contact before any new phase has grown."]}, "run_times": ["search of a film's placings with PET-MAD (144 atoms): 190 s on 16 vCPUs (AMD EPYC).", "r²SCAN+rVV10 relaxation of a slab, 3 runs (144 atoms): 3,832 to 5,064 s each on 60 vCPUs (Intel Xeon).", "r²SCAN+rVV10 relaxation of a slab, 5 runs (72 atoms): 117 to 4,883 s each on 16 vCPUs (Intel Xeon)."]}